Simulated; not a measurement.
{"formula": "CsAg(NO3)2", "space_group": "C2/m", "property": "orbital make-up of the electronic states", "method": {"name": "r²SCAN, with Löwdin's projections of the states", "program": "our DFT code", "known_error": "In our tests on 61 crystals, our DFT code and VASP agreed within 0.05 eV on a centre and 1 point on a share nine times in ten, but another choice of orbitals often changes a share by 10 to 60% of itself, and typically moves a centre by 0.1 eV, or by 0.3 for an early metal's d and 0.7 for a metal's p."}, "notes": ["Our DFT code projects the states on free atoms' orbitals, made orthogonal by Löwdin's method, and our own script averages over energy, so counts and shares are approximate.", "A shell's centre is the mean energy of the middle 80% of its filled states, over all its element's atoms, and its marks are the means around their 10% and 90% points. Its count includes its share of the bonds, so a formally empty shell has one too.", "What a shell has below the lowest energy that is counted, as in the 2s bands of N, O and F, is left out, so its count can be short.", "Energies are from the valence-band top, and states are counted down to −12 eV, or −17 for Cs 5p. A shell may have gaps between its marks, so its centre is a mean and needn't be a level. Weight in a distant band can pull a mark far out, and the centre too.", "The shares of the highest filled and the lowest empty state are means over any states that are degenerate with them. Those within 0.3 eV can differ, since a flatter band nearby can outweigh that state.", "The rest of the states lies in shells that aren't named, such as most elements' outer s, or in no orbital, as between the atoms. Most metals' empty p shells aren't projected on, so their neighbours' counts and shares take in part of that weight.", "The empty d shell of Cs isn't projected on, so the other atoms' shares take in part of that weight.", "These states are calculated without spin–orbit coupling, which would split Cs 5p.", "The remaining notes are on the crystal's structure and ground state.", "r²SCAN puts Cu's and Ag's filled d levels too high, so such a compound's gap is typically 0.8 to 1.5 eV too narrow, and can close."], "values": {"filled_shells": {"Cs 5p": {"electrons_per_atom": 6.0, "centre_eV": -6.46, "lower_mark_eV": -6.9, "upper_mark_eV": -6.1}, "Ag 4d": {"electrons_per_atom": 9.9, "centre_eV": -1.23, "lower_mark_eV": -2.8, "upper_mark_eV": -0.2}, "N 2p": {"electrons_per_atom": 1.8, "centre_eV": -8.3, "lower_mark_eV": -9.0, "upper_mark_eV": -7.6}, "O 2p": {"electrons_per_atom": 4.5, "centre_eV": -3.79, "lower_mark_eV": -8.8, "upper_mark_eV": -0.9}}, "shares_within_0.3_eV_of_the_valence_band_top_percent": {"O 2p": 57, "Ag 4d": 42, "the rest": 1}, "shares_within_0.3_eV_of_the_conduction_band_bottom_percent": {"O 2p": 52, "N 2p": 36, "Ag 4d": 1, "the rest": 11}, "shares_of_the_highest_filled_state_percent": {"O 2p": 51, "Ag 4d": 47, "the rest": 1}, "shares_of_the_lowest_empty_state_percent": {"O 2p": 46, "N 2p": 33, "Ag 4d": 1, "the rest": 20}}, "structure": {"cell": {"a": 20.633, "b": 5.572, "c": 5.496, "beta": 96.13}, "sites": [["Cs", "4i", 0.0905, 0, 0.286], ["Ag", "4i", 0.3213, 0, 0.1796], ["N", "4i", 0.2597, 0, 0.6617], ["N", "4i", 0.4611, 0, 0.2344], ["O", "4i", 0.2186, 0, 0.8127], ["O", "4i", 0.2408, 0, 0.436], ["O", "4i", 0.3196, 0, 0.7322], ["O", "4i", 0.4786, 0, 0.7414], ["O", "8j", 0.0702, 0.3051, 0.7781]], "relaxed_in": "r²SCAN", "starting_structure": "a calculated one from the Materials Project"}, "ground_state": {"method": "r²SCAN", "program": "our DFT code", "energy_above_hull_meV_per_atom": 0, "magnetic_order": "none"}, "notes_on_the_results": {"notes": ["The highest energy at which Cs 5p holds most of the states is −6.10 eV, and the next band begins 2.15 eV above that."]}, "run_times": {"this_property": ["Our DFT code, r²SCAN single point with density of states (20 atoms, 5×5×5 k-mesh, 1,210-point k-mesh for the density of states): 45 s on 16 vCPUs (AMD EPYC)."]}}